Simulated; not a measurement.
{"formula": "LiTl2EuCl6", "space_group": "P2_1/c", "property": "magnetic ground state among collinear orders", "method": {"name": "r²SCAN+rVV10", "program": "dft", "known_error": "On compounds whose moments are Eu's in our tests, it told rightly whether a magnet has a net moment or is an antiferromagnet in 40 of 65, gave a net moment to 25 of the 51 antiferromagnets, and gave moments to all 6 that have no magnetic order. Its competing phases and elements may have used any of our builds. Put on one zero, their energies agreed within 0.13 meV per atom in nine of ten, but about one magnetic run in fifty ended in another state."}, "notes": ["The moments are spins alone, and a site's is that within a sphere whose radius is about 0.4 of its atom's shortest bond.", "A label such as Cl3 counts that element's sites, in the structure's order.", "The values with spin–orbit coupling rest on a further run, with no atom moved and the spins started along c. All the others leave it out.", "r²SCAN puts Eu's filled 4f levels too high, which narrows the gap of a compound of divalent Eu or closes it, and its volume can be 5% too small. It also binds trivalent Eu too weakly, by about 0.6 eV for each Eu atom beyond its usual error, in our test against measurement.", "Beside the open 4f shell of trivalent Ce, Eu or Yb, the gap in r²SCAN+rVV10 usually opens at the 4f levels, and was 4 to 8 times too narrow in our tests on five oxides."], "caution": "Some of these results are doubtful; see the notes after them.", "structure": {"cell": {"a": 7.194, "b": 7.239, "c": 12.465, "beta": 124.94}, "sites": [["Li", "2a", 0, 0, 0], ["Tl", "4e", 0.2334, 0.0551, 0.7459], ["Eu", "2d", 0.5, 0, 0.5], ["Cl", "4e", 0.1599, 0.2094, 0.4644], ["Cl", "4e", 0.2495, 0.6996, 0.4604], ["Cl", "4e", 0.3182, 0.0039, 0.2427]], "relaxed_in": "r²SCAN+rVV10", "starting_structure": "a guess, made by putting other elements into another crystal's structure, and relaxing or resizing it with learned potentials"}, "values": {"magnetic_order": "antiferromagnetic", "kind_of_order_is_decided_in_this_method": false, "net_moment_μB_per_formula_unit": 0.0, "site_moments_μB": {"Eu": [6.16, -6.16], "Cl3": [0.03, -0.03], "Cl1": [0.03, -0.03], "Cl2": [0.03, -0.03]}, "with_spin_orbit": {"sizes_of_spin_moments_μB": {"Eu": 6.13}}, "without_it_on_the_same_k_points": {"sizes_of_spin_moments_μB": {"Eu": 6.16}}, "list_of_orders": [{"order": "the ground state's order (spins opposed in 1/3 of the Eu–Eu pairs at 7.20 Å and 2/3 at 7.24 Å)", "energy_meV_per_magnetic_atom": -0.2}, {"order": "parallel spins", "energy_meV_per_magnetic_atom": 0}, {"order": "spins opposed in 2/3 of the Eu–Eu pairs at 7.20 Å and 1/3 at 7.24 Å", "energy_meV_per_magnetic_atom": 0.1}, {"order": "spins opposed in 1/3 of the Eu–Eu pairs at 7.20 Å and 1/3 at 7.24 Å", "energy_meV_per_magnetic_atom": 0.2}, {"order": "spins opposed in all of the Eu–Eu pairs at 7.20 Å and none at 7.24 Å", "energy_meV_per_magnetic_atom": 0.3}]}, "ground_state": {"method": "r²SCAN+rVV10", "program": "dft", "energy_above_hull_meV_per_atom": 52}, "notes_on_the_results": {"notes": ["By their coarse meshes of k-points, the list's energies can be several meV off.", "The crystal's relaxation began in space group P-1 with 20 atoms in the primitive cell, and ended within 0.03 Å of the higher symmetry of space group P2_1/c.", "Its Eu has a moment of about 6 μB, which marks it as trivalent, or nearly so. The real trivalent ion has no moment in its ground state, since its orbital moment, which is left out here, cancels its spin. r²SCAN+rVV10 also puts its one empty majority-spin 4f level at or just above the Fermi level, which closes any real gap or makes it far too narrow.", "The magnetic order is undecided, since the lowest states are too close to rank with confidence. One of them has a net moment of 6.0 μB per formula unit, and the values are for another. Spins are opposed in 1/3 of the Eu–Eu pairs at 7.20 Å and in 2/3 at 7.24 Å. The spins form alternating (100) layers, 5.9 Å apart. With its spins parallel, the net moment is 6.00 μB per formula unit, which counts the spin outside the spheres too. The spins lie 7.2 Å or more apart and hardly couple, so they would be paramagnetic at all but the lowest temperatures.", "This is the lowest state found from eight collinear starts. The list's distances and energies, per Eu, are from rougher runs with fewer k-points, on the structure relaxed from parallel spins. With the two compared states relaxed and with the full k-points, this state lies 0.7 meV per Eu below parallel spins. The gap depends on the order: in r²SCAN+rVV10 and on the same k-points, another state, with a net moment of 6.0 μB per formula unit, has a gap that is 0.06 eV narrower. The list leaves out further states, from +0.5 up.", "The ground state's band edges weren't searched for again with spin–orbit coupling, so its gap with that may be too wide."]}}